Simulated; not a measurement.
{"what": "One He atom of 15 eV hits bare W(100), along the normal, as an ion from a plasma would", "aimed_at": "point 8 of an evenly scattered sequence", "series": "Other records change one of the energy, the projectile, the angle, the aim and the surface.", "method": "Born–Oppenheimer dynamics on r²SCAN forces from plane-wave PAW DFT in VASP, at a cutoff of 400 eV, with the PAW files W_sv_GW and He_GW, one k-point off Γ, Gaussian smearing of 0.2 eV and no dipole correction. Our script moved the atoms by velocity Verlet, with a varying time step. The slab was relaxed in r²SCAN, to forces of 0.04 eV/Å, and starts at rest, with no thermal or zero-point motion. The He arrives as a neutral atom with 15 eV far from the surface, and stands for an ion that has been neutralised on its way in. The atoms at the slab's back are on weak springs, with friction and a mass of at least 16 daltons, so that they take up the shock as a deep solid would. Atoms over 3.6 Å to the side of the first contact have a weaker friction, which takes up what would have spread sideways, unless the projectile has touched them or they're off their sites. Spin-polarised states are tried as atoms come loose, but only for H and for those with two or more unpaired electrons when free, and not always for fast ones, which can be taken out from 1 Å beyond a bond's length. If a trial's state is lower, and the atom or group that gains the moment is loose, that gets the difference back as motion, having been pulled back by too high a state. Otherwise the difference is lost. Whatever comes clear of the slab is taken out of the cell, and its energy is corrected for the rest of its way by calculating it and the slab apart. The run ends 60 fs after the last atom had 1 eV or was on its way out, or at a limit of time or steps. It goes on for up to 510 fs after the hardest collision while a halogen, or a projectile heavier than He, is driven in and most of the energy is potential, since it may then rebound. If a bond has changed, an atom other than H is over 2 Å from its place, or the slab has gained or lost an atom, it's then relaxed with its back held, which is a sudden quench.", "surface": "The slab was cut from the bulk crystal, with 7 atomic layers. The lowest 2 are held at the bulk's places. The cell is narrower than the usual one, in which the electrons converged too slowly. That should matter little, since He of this energy hardly moves W. For this impact it was thickened by 1.6 Å of its crystal. The cell is W₆₄, over 80 Å², and 11.1 Å thick. Here only 8 atoms count as its back, and the rest are free. In r²SCAN its top layer relaxed into the c(2×2) zigzag, with its atoms 0.28 Å to either side of their ideal places.", "known_errors": "This is one trajectory, and no yield or mean. The first collision changes smoothly with the aim and the energy, but what leaves and what damage stays can change wholly with a shift of a few tenths of an Å, as a real surface's vibrations would bring. The surface is undamaged, where one under a plasma is soon disordered. The electrons stay in their ground state, so an ion's neutralisation energy and any heating of the electrons are left out. Along the part of its path that lies no more than 1 Å outside the slab, Lindhard and Scharff's formula puts the projectile's loss to them at 0.7 eV (5% of its energy), which is only a rough guide for so slow an atom. The usual cells' sizes and frictions were tested with the learned potential NEP89 and a ZBL repulsion, on 780 impacts of Ar at 25 to 75 eV on 13 surfaces, against cells of about 800 to 1,500 atoms, which for the amorphous ones were wider but no deeper. The projectile's fate was the same in 97%, and the energy that it kept differed by a mean 0.4% of the impact's. Where either cell lost an atom off its top, both lost as many in about 70%. The counts of broken bonds differed by 28% of their mean. In r²SCAN this method passed our check against measured scattering and trapping of noble gases on Pt and W, which doesn't test damage or sputtering. For Xe of 4 to 14 eV on Pt(111), the 89 of 96 trajectories that left at the measured angles lost a mean 47% of their energy, against 53% measured at 800 K (Rettner, Barker and Bethune, Phys. Rev. Lett. 67, 2183 (1991), read off a later replot). Their mean error was 11% of the loss, and 34% of its larger changes, of which 94% had the right sign. That met the mark that we had set beforehand. Of He atoms of 8, 15 and 25 eV on W(100), in a narrower cell of 64 atoms with the c(2×2) reconstruction, 0 of 32, 4 of 32, 9 of 32 weren't reflected, which a thin slab and a short run overstate, against 1%, 6%, 20% measured (van Gorkum and Kornelsen, Radiat. Eff. 52, 25 (1980)). That met the mark that we had set beforehand.", "depths": "Depths count down from the host's top, which is the highest atom of its own elements in the slab at rest, outside any loose molecule, and are negative above that. Bonds are judged by distance.", "first_atoms_near_the_line_of_flight_in_r²SCAN": [{"atom": "W", "depth_Å": 1.5, "off_the_line_by_Å": 0.19, "bonded_to": "13 W", "its_shortest_bond_Å": 2.49, "Bader_charge_e": 0.07}, {"atom": "W", "depth_Å": 4.66, "off_the_line_by_Å": 0.21, "bonded_to": "14 W", "its_shortest_bond_Å": 2.72, "Bader_charge_e": 0.03}, {"atom": "W", "depth_Å": 7.81, "off_the_line_by_Å": 0.22, "bonded_to": "14 W", "its_shortest_bond_Å": 2.71, "Bader_charge_e": 0.04}, {"atom": "W", "depth_Å": 10.85, "off_the_line_by_Å": 0.22, "bonded_to": "9 W", "its_shortest_bond_Å": 2.63, "Bader_charge_e": -0.16}], "outcome_in_r²SCAN": "The He is reflected, and keeps 13.89 eV (92.6% of its energy). Nothing else leaves within 97 fs. No bond is left broken or new.", "the_trajectory_in_r²SCAN": {"fs": 97, "steps": 81, "the_projectile's_greatest_depth_Å": 0.41, "its_closest_approaches_Å": {"W": 1.14}, "what_came_clear": [{"what": "He", "through": "the top", "clear_after_fs": 34, "kinetic_energy_far_away_eV": 13.89, "degrees_from_the_normal": 27, "turned_by_degrees": 153, "cost_of_the_rest_of_its_way_when_taken_out_eV": 0.02}], "greatest_kinetic_energy_of_one_of_the_slab's_atoms_eV": {"W": {"in_the_trajectory": 0.95, "from_a_head-on_collision_of_two_free_atoms": 1.25}}, "where_the_energy_is_at_the_end_eV": {"the_motion_of_all_that_left": 13.89, "the_motion_of_all_that_stayed": 0.54, "potential_energy": 0.53, "taken_up_by_friction": 0.01, "lost_by_the_total's_error": 0.03}, "some_steps": {"columns": ["fs", "the projectile's depth, Å", "its kinetic energy, eV", "its nearest atom, Å", "the slab's kinetic energy, eV", "the potential energy, eV"], "rows": [[0.5, -2.82, 14.89, "W 3.52", 0.0, 0.11], [2.9, -2.17, 14.64, "W 3.02", 0.0, 0.36], [5.4, -1.52, 14.03, "W 2.60", 0.0, 0.97], [7.9, -0.87, 12.76, "W 2.28", 0.0, 2.23], [10.6, -0.23, 10.93, "W 1.74", 0.01, 4.06], [14.2, 0.4, 0.93, "W 1.14", 0.22, 13.96], [14.7, 0.41, 0.98, "W 1.14", 0.36, 13.78], [18.3, -0.1, 10.31, "W 1.77", 0.96, 3.8], [23.8, -1.23, 13.02, "W 1.98", 0.99, 1.05], [26.4, -1.8, 13.56, "W 2.30", 0.95, 0.54], [28.9, -2.38, 13.77, "W 2.75", 0.9, 0.37], [33.9, -3.53, 13.91, "W 3.82", 0.77, 0.34], [79.3, null, null, null, 0.32, 0.76]]}}, "the_hardest_collision": {"about": "The step with the greatest force on the projectile, before anything had left. Its potential energy counts from the slab at rest and the projectile far away, and is a single point in each method on r²SCAN's structures. ", "fs": 14.2, "depth_Å": 0.4, "nearest_atom": "W", "distance_Å": 1.14, "r²SCAN_force_eV_per_Å": 51.4, "the_projectile's_kinetic_energy_eV": 0.93, "potential_energy_eV": {"r²SCAN": 13.96, "r²SCAN+rVV10": 13.91, "PBEsol": 13.45, "RPBE": 14.36}, "the_methods'_spread": "0.91 eV, which is 6% of the impact's energy"}, "starting_structure": {"about": "36 atoms at and beneath the first contact, relaxed in r²SCAN. All places are in Cartesian Å, with x and y from the aim, and z from the host's top. The line of flight crosses x = y = 0 at z = 2.00.", "cell": [[0.0, 8.942, 0.0], [-8.942, -4.471, 0.0], [0.0, 0.0, 25.1]], "atoms": ["W 0.15 -2.09 0.00", "W -2.06 -0.41 0.00", "W 0.15 2.38 0.00", "W 2.41 -0.41 0.00", "W -2.06 4.05 0.00", "W 2.41 4.06 0.00", "W -4.32 -2.09 0.00", "W -4.32 2.38 0.00", "W 0.16 -0.10 -1.50", "W -2.07 2.06 -1.50", "W 2.40 2.06 -1.50", "W -2.07 -2.41 -1.50", "W 2.40 -2.41 -1.50", "W -4.31 -0.09 -1.50", "W 0.16 4.37 -1.50", "W 4.63 -0.09 -1.50", "W -2.07 -0.15 -3.10", "W 0.17 2.12 -3.10", "W 0.17 -2.35 -3.10", "W 2.40 -0.15 -3.10", "W -2.07 4.32 -3.10", "W -4.31 2.12 -3.10", "W -4.31 -2.35 -3.10", "W 2.40 4.32 -3.10", "W 0.17 -0.13 -4.66", "W -2.06 2.10 -4.66", "W -2.06 -2.37 -4.66", "W 2.41 2.10 -4.66", "W 2.41 -2.37 -4.66", "W -4.30 -0.13 -4.66", "W 0.17 4.34 -4.66", "W 4.64 -0.13 -4.66", "W -2.06 -0.13 -6.27", "W 0.17 2.11 -6.27", "W 0.17 -2.36 -6.27", "W 2.41 -0.13 -6.27"]}, "run_times": ["r²SCAN relaxation in VASP, 3 runs (64 atoms): 2,251 to 3,655 s each on 32 vCPUs (AMD EPYC).", "single points of a free atom or molecule in VASP, in several spin states (r²SCAN) (1 atoms): 33 s on 16 vCPUs (AMD EPYC).", "a leg of a r²SCAN trajectory in VASP (65 atoms): 9,055 s on 32 vCPUs (AMD EPYC).", "single points in VASP (r²SCAN, r²SCAN+rVV10, PBEsol, RPBE), 2 runs (64 to 65 atoms): 858 to 1,292 s each on 32 vCPUs (Intel Xeon).", "single points of a free atom or molecule in VASP, in several spin states (r²SCAN, r²SCAN+rVV10, PBEsol, RPBE) (1 atoms): 79 s on 16 vCPUs (AMD EPYC).", "r²SCAN single point in VASP, with Bader's charges by critic2 (64 atoms): 726 s on 32 vCPUs (Intel Xeon)."]}